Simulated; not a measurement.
{"formula": "MoN", "space_group": "P6_3mc", "property": "pair of antisites", "of": {"defect": "Mo and N on each other's sites", "charge": 0}, "method": {"name": "r²SCAN supercell, relaxed in a fixed cell", "program": "dft", "known_error": "It wasn't checked against measurement; in seven tests a larger cell changed it by up to 0.34 eV, and may change it by more where the two atoms aren't neighbours or leave their sites."}, "notes": ["An element's sites are numbered in the order in which the structure lists them."], "structure": {"cell": {"a": 5.737, "c": 5.638}, "sites": [["Mo", "2a", 0, 0, 0], ["Mo", "6c", 0.4858, 0.5142, 0.0066], ["N", "2b", "1/3", "2/3", 0.7313], ["N", "6c", 0.1665, 0.8335, 0.263]], "relaxed_in": "r²SCAN", "starting_structure": "a measured one from the Crystallography Open Database"}, "values": {"energy_to_exchange_two_nearby_atoms_eV": null}, "ground_state": {"method": "r²SCAN", "program": "dft", "energy_above_hull_meV_per_atom": 33, "magnetic_order": "none"}, "notes_on_the_results": {"notes": ["Its energy isn't settled. The crystal itself has a lower form, into which the defect lets it relax. With both atoms back on their own sites, the supercell of 96 atoms relaxes to 5 meV per atom under the crystal, or 0.48 eV in all. There Mo has moved furthest, by 0.21 Å, and to within 0.1 Å the space group is P2_1/c. In a metal, so small a gain may come from the sampling of k-points. A pair that lies 6.34 eV above the cheapest fails a check. The crystal itself has a lower form, into which the defect lets it relax. With both atoms back on their own sites, the supercell of 96 atoms relaxes to 5 meV per atom under the crystal, or 0.47 eV in all. There Mo has moved furthest, by 0.15 Å, and to within 0.1 Å the space group is Cmce. In a metal, so small a gain may come from the sampling of k-points. In a supercell of 96 atoms that repeats every 9.9 Å, the calculation gave 8.15 eV for the exchange of Mo1–N2 (4.61 Å). The swap is set against the supercell relaxed without it, which lies 0.48 eV under the undistorted crystal. A lone swap's energy in this crystal may be very different, so nothing here counts as a value. A learned potential (PET-OMat) gave DFT its first guess."]}, "run_times": {"this_property": ["The learned potential PET-OMat, relaxations of a supercell with an antisite pair, 2 runs (96 atoms): 1.8 min (12 defect positions) and 1.9 min (8 defect positions) on 16 vCPUs (Intel Xeon).", "r²SCAN relaxation in a fixed cell, 23 runs (96 atoms, 3×3×3 k-mesh): from 2.2 min (6 steps) to 13 min (26 steps) on 16 vCPUs (AMD EPYC), summing to 2.2 h.", "r²SCAN single point, 47 runs: from 16 s (16 atoms, 1,080 k-points) to 8.5 min (96 atoms, 180 k-points) on 16 vCPUs (AMD EPYC), summing to 2.8 h.", "r²SCAN single point (16 atoms, 162 k-points): 16 s on 4 vCPUs (AMD EPYC).", "Together these used 80 vCPU-hours.", "Its runs, timed or not, include those on the perfect crystal."]}}